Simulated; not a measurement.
{"formula": "Cu4Zn5", "space_group": "I4/mmm", "property": "relaxed structure and formation energy", "method": {"name": "r²SCAN", "program": "dft", "known_error": "On alloys and other crystals with few anions or none in our tests, it missed measured formation enthalpies by 0.05 eV per atom and volumes by 1.5% on average. Its competing phases and elements may have used any of our builds. Put on one zero, their energies agreed within 0.13 meV per atom in nine of ten, but about one magnetic run in fifty ended in another state."}, "notes": ["A learned potential took the relaxation's first steps, and DFT finished it. No distortion of lower symmetry was looked for, except any that an order of spins or orbitals brings, so the crystal may be unstable against one.", "The hull is built from a list of measured and predicted phases of these elements, in the same method. Most of those were relaxed by a learned potential and then loosely by DFT, which in a few left the potential's cell as it was.", "In our tests the cohesive energies of 22 transition metals missed by 0.4 eV per atom on average, and a compound carries its elements' errors in proportion.", "The states at the Fermi level are averaged over about 0.1 eV.", "A label such as Zn1 counts that element's sites, in the structure's order.", "The formation energy is relative to fcc Cu and hcp Zn.", "Our list of phases has no other structure of this formula, so none was compared."], "values": {"formation_energy_eV_per_atom": -0.083, "energy_above_hull_meV_per_atom": 35, "cohesive_energy_eV_per_atom": 2.63, "band_gap_eV": 0.0, "states_at_fermi_level_per_eV_per_atom": 0.22, "unenhanced_sommerfeld_coefficient_mJ_per_K2_per_mol_of_atoms": 0.52, "density_g_per_cm3": 8.5, "volume_Å3_per_atom": 12.62, "magnetic_order": "none", "dimensions_of_bonding": 3, "is_polar": false, "nearest_neighbours_Å": {"Cu–Zn": 2.55}, "neighbours": {"Cu": "8 Zn (4 at 2.55, 2 at 2.58 and 2 at 2.70 Å) and 4 Cu (2 at 2.57 and 2 at 2.71 Å) [cuboctahedron]", "Zn1": "8 Cu at 2.58 Å and 4 Zn at 2.65 Å [cuboctahedron]", "Zn2": "6 Cu (4 at 2.55 and 2 at 2.70 Å) and 6 Zn (4 at 2.63, 1 at 2.65 and 1 at 2.80 Å) [cuboctahedron]"}, "lowest_mixture_of_other_formulas": [{"formula": "Cu5Zn8", "space_group": "I-43m", "share_of_atoms": 0.836, "formation_energy_eV_per_atom": -0.126, "structure_is_from": "the Materials Project"}, {"formula": "Cu3Zn", "space_group": "Pm-3m", "share_of_atoms": 0.164, "formation_energy_eV_per_atom": -0.076, "structure_is_by_analogy": true}], "energy_above_that_mixture_meV_per_atom": 35}, "structure": {"cell": {"a": 8.108, "c": 3.455}, "sites": [["Cu", "8h", 0.333, 0.333, 0], ["Zn", "2a", 0, 0, 0], ["Zn", "8i", 0.3272, 0, 0]], "relaxed_in": "r²SCAN", "before_relaxation": {"source": "a calculated one from the Alexandria database", "space_group": "I4/mmm", "cell": {"a": 8.045, "c": 3.676}, "sites": [["Cu", "8h", 0.3333, 0.3333, 0], ["Zn", "2a", 0, 0, 0], ["Zn", "8i", 0.3272, 0, 0]]}}, "notes_on_the_results": {"notes": ["No lower state came from starting with parallel spins."]}, "run_times": {"relaxation_and_ground_state": ["The learned potential PET-MAD, first guess at the structure, which DFT may not use (9 atoms): 10 s on 4 vCPUs (AMD EPYC).", "r²SCAN single point, 5 runs (9 atoms): from 9 s (320 k-points, light settings) to 15 s (1,029 k-points) on 4 vCPUs (AMD EPYC), summing to 55 s.", "r²SCAN relaxation (9 atoms, 320 k-points, 11 steps): 28 s on 4 vCPUs (AMD EPYC).", "r²SCAN relaxation (9 atoms, 1,029 k-points, 7 steps): 15 s on 16 vCPUs (AMD EPYC).", "r²SCAN single point with band energies (9 atoms, 375 k-points, bands at 229 k-points): 9 s on 16 vCPUs (AMD EPYC).", "Together these used 13 vCPU-minutes."]}}